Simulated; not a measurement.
{"formula": "Cd2BeO3", "space_group": "Cmc2_1", "property": "point defect", "of": {"defect": "N on O's site", "site": ["O", "8b", 0.1367, 0.1936, 0.5453]}, "method": {"name": "r²SCAN supercell at one k-point, searched from several starting structures in PBEsol, corrected for its size, and set against HSE06's band edges", "program": "VASP 6.6.1, with our DFT code for the band edges and the permittivity, and pydefect 0.10.1 for the correction", "known_error": "Twenty-four acceptors' levels were 0.26 eV from measured ones on average, and mostly too deep; formation energies were 0.5 eV off for Schottky and Frenkel pairs, nearly all in halides, and a like calculation of neutral oxygen vacancies was 0.8 eV off."}, "notes": ["Charges from +1 to −1 were calculated, in a supercell of 72 atoms whose images lie 9.9 Å apart. There, at one mean-value k-point, away from Γ, VASP relaxed twelve defect structures with PBEsol, and then, with r²SCAN, the best at each charge that the defect held. A relaxation stops, often at its first step in the second functional, once it is predicted to gain under 4 meV more in the first or 8 meV in the second, and that gain is counted. One that runs out of steps may have up to 50 meV left. The size correction (after Kumagai and Oba) uses a static permittivity of 9.6 to 14.1 by axis. Of two sites it is on the one that is lowest at a charge of −1, by 0.52 eV in PBEsol. Its other charges were started only there, and on another site its levels may differ.", "Each charge's spin was chosen at a k-point that splits degenerate levels, and in PBEsol unless another came close there, so a higher one may be the true one. Only the nearest neighbours are listed, so longer bonds may be left out.", "The remaining notes are on the crystal's structure and ground state.", "The gap of an oxide of Zn, Cd, In or tetravalent Sn in r²SCAN is often half the real one."], "caution": "Some of these results are doubtful; see the notes after them.", "structure": {"cell": {"a": 10.066, "b": 5.78, "c": 4.972}, "sites": [["Cd", "8b", 0.1554, 0.186, 0], ["Be", "4a", 0, 0.3484, 0.4795], ["O", "4a", 0, 0.4127, 0.1562], ["O", "8b", 0.1367, 0.1936, 0.5453]], "relaxed_in": "r²SCAN", "starting_structure": "a calculated one from the Alexandria database"}, "values": {"host_band_gap_eV": 2.15, "stable_charges": [1, 0, -1], "transition_levels": [{"charges": "+1/0", "above_valence_band_eV": 0.93, "below_conduction_band_eV": 1.22}, {"charges": "0/-1", "above_valence_band_eV": 1.66, "below_conduction_band_eV": 0.49}], "formation_energy_with_fermi_level_at_valence_band_top_eV": {"+1": 2.39, "0": 3.31, "-1": 4.97}, "formation_energy_with_fermi_level_in_mid_gap_eV": 3.31, "growth_for_these_energies": {"favours_the_defect": "most", "chemical_potentials_from_elements_at_0_K_eV": {"N": -1.03, "O": -2.51}, "in_equilibrium_with": ["the phases into which the crystal would decompose, in its place", "elemental Cd", "N₂ gas at 1000 K and 1 bar", "solid CdO from the Materials Project"]}, "unpaired_electrons": {"+1": 2, "0": 1, "-1": 0}, "capture_of_a_carrier": {"charge_before": -1, "captures": "hole", "zero_phonon_line_eV": 1.66, "relaxation_energy_eV": 0.56, "mean_phonon_energy_meV": 50, "huang_rhys_factor": 11.2, "classical_barrier_to_nonradiative_capture_eV": 0.54, "emission_peak_if_radiative_eV": 1.1, "emission_width_at_300_K_eV": 0.45}}, "ground_state": {"method": "r²SCAN", "program": "our DFT code", "energy_above_hull_meV_per_atom": 82, "magnetic_order": "none"}, "notes_on_the_results": {"notes": ["Aligned by the mean electrostatic potential, HSE06's valence-band top lies 0.73 eV below r²SCAN's, and its conduction-band bottom 0.23 eV above r²SCAN's, whose gap is 1.19 eV with the supercell's settings. Unless it is said below, a deep level stays put while those edges move, so its depth changes by that edge's shift.", "At a charge of −1, it has 1 Be at 1.71 Å and 4 Cd at 2.16 to 2.44 Å, where O had 1 Be at 1.67 Å and 3 Cd at 2.21 to 2.27 Å. At a charge of 0, with one unpaired electron and 61% of the atoms' spin on one N, it has 1 Be at 1.74 Å and 4 Cd at 2.21 to 2.60 Å, where O had 1 Be at 1.67 Å and 4 Cd at 2.21 to 2.72 Å. At a charge of +1, with two unpaired electrons and 59% of the atoms' spin on one N, it has 1 Be at 1.76 Å and 3 Cd at 2.26 to 2.43 Å, where O had 1 Be at 1.67 Å and 3 Cd at 2.21 to 2.27 Å.", "These energies put the crystal 82 meV per atom above its competing phases of other formulas, so it is taken as level with them, which narrows the chemical potentials' range or fixes them.", "At a charge of −1 the defect can capture a hole from the valence-band top, which frees 1.66 eV. The atoms then move, by 3.2 amu^½ Å in mass-weighted distance, and give 0.56 eV to phonons, so the emission peaks at 1.10 eV. Of that relaxation, 0.25 eV is the correction for the cell's size, mostly for the ions' polarisation beyond it. The motion and its forces are only those within the cell. By the forces that set off that motion, the phonons' mean energy is 50 meV, and so the Huang–Rhys factor is 11. That makes the band 0.39 eV wide at half its height in the cold, and 0.45 eV at 300 K. The two states' parabolas cross 0.54 eV up, which is the classical barrier to capture without light. Any error in HSE06's gap passes into these energies. Stiff modes rule the phonons' mean energy, so the Huang–Rhys factor is a lower bound. In our tests in GaN, this method's emission peaks were 0.15 to 0.9 eV too low.", "N₂ and O₂ are taken as no richer than at 1000 K and 1 bar, and all else is at 0 K. No growth is in equilibrium with so unstable a crystal. Its own atoms' chemical potentials are on average 0.08 eV higher than those that are used, and one element's may be many times that, which would shift the formation energies, but not the levels."]}, "run_times": {"this_property": ["Our DFT code, r²SCAN single point (12 atoms, 72 k-points): 12 s on 4 vCPUs (Intel Xeon Platinum 8259CL).", "Our DFT code, HSE06 single point with band energies (12 atoms, 150 k-points, bands at 3 k-points): 47 s on 16 vCPUs (AMD EPYC).", "Our DFT code, r²SCAN single point with band energies (12 atoms, 150 k-points, bands at 4 k-points): 7 s on 4 vCPUs (AMD EPYC 9R45).", "Our DFT code, r²SCAN DFPT Γ-point phonons, permittivity and Born charges with their ground state (12 atoms, 160 k-points, further k-points of its own for the field's response): 1.7 min on 16 vCPUs (AMD EPYC).", "pydefect, finite-size charge corrections, 12 runs: 2 to 4 s each on 4 vCPUs, summing to 33 s.", "Its runs, timed or not, include those on the perfect crystal, and any on an element, but not those behind its hull of competing phases."]}}